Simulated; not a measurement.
{"formula": "TlSbP2Se6", "space_group": "P2_1", "property": "band gap", "method": {"name": "HSE06, without phonons or spin–orbit coupling, but for the values that name the coupling", "program": "dft", "known_error": "In our tests on 150 semiconductors to which it gave 1 to 4 eV, HSE06 missed the measured gap by 0.3 eV on average, and was up to about 1 eV too narrow in ionic ones."}, "notes": ["HSE06's band edges were sought on its k-mesh, at points where the ground state's bands lie at or near their edges, and where its own levels pointed to a narrower gap. So a place that symmetry doesn't fix is usually taken from those bands, and is only rough.", "The change that spin–orbit coupling makes to the gap is from HSE06 made self-consistent with it.", "In our tests on 16 gaps under 4 eV, HSE06 with the coupling was 0.2 eV narrower than measured on average, and it can be 1 eV narrower in an ionic crystal.", "Coordinates of k are in the reciprocal axes of the conventional cell."], "structure": {"cell": {"a": 6.867, "b": 7.917, "c": 9.946, "beta": 90.57}, "sites": [["Tl", "2a", 0.1873, 0, 0.0028], ["Sb", "2a", 0.3176, 0.7172, 0.4847], ["P", "2a", 0.1943, 0.2945, 0.3213], ["P", "2a", 0.3017, 0.5068, 0.1902], ["Se", "2a", 0.0768, 0.7011, 0.7634], ["Se", "2a", 0.086, 0.7041, 0.2254], ["Se", "2a", 0.1533, 0.4147, 0.5238], ["Se", "2a", 0.3394, 0.4115, 0.9924], ["Se", "2a", 0.4214, 0.0967, 0.3208], ["Se", "2a", 0.4315, 0.0873, 0.6967]], "relaxed_in": "r²SCAN+rVV10", "starting_structure": "a calculated one from the Materials Project"}, "values": {"band_gap_eV": 2.07, "gap_type": "indirect", "valence_top_at": "zone-boundary point k = (0.5, 0, 0)", "conduction_bottom_at": "near k = (0.42, 0, 0.31)", "least_direct_gap_eV": 2.12, "least_direct_gap_at": "near k = (0.43, 0, 0.27)", "band_gap_with_spin_orbit_eV": 1.98, "least_direct_gap_with_spin_orbit_eV": 2.02}, "measured": ["Measured: band gap 1.68 eV (powder, diffuse reflectance)."], "ground_state": {"method": "r²SCAN+rVV10", "program": "dft", "energy_above_hull_meV_per_atom": 0, "band_gap_eV": 1.68, "band_gap_with_spin_orbit_eV": 1.6, "magnetic_order": "none"}, "notes_on_the_results": {"notes": ["At their nearest, the two edges' k-points lie 0.21 Å⁻¹ apart."]}, "run_times": {"this_property": ["HSE06 single point with band energies (20 atoms, 24 k-points, bands at 8 k-points): 55 s on 32 vCPUs (AMD EPYC).", "HSE06 single point with band energies (20 atoms, 8 k-points, bands at 3 k-points): 32 s on 16 vCPUs (AMD EPYC).", "HSE06+SOC single point with band energies (20 atoms, 8 k-points, bands at 3 k-points): 2.6 min on 32 vCPUs (AMD EPYC).", "Together these used 2.0 vCPU-hours."]}}